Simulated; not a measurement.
{"formula": "Bi2Mo3O12", "space_group": "P2_1/c", "property": "point defect", "of": {"defect": "Sn on Bi's site", "site": ["Bi", "4e", 0.09, 0.1294, 0.4181]}, "method": {"name": "HSE06 supercell at one k-point, with the atoms held where r²SCAN left them after a search in PBEsol, and corrected for its size", "program": "VASP 6.6.1, with our DFT code for the band gap and the permittivities, and pydefect 0.10.1 for the correction", "known_error": "Twenty donors' levels were 0.13 eV from measured ones on average, but the eight deeper than 0.1 eV were 0.3 off and the worst 1.2."}, "notes": ["Only the nearest neighbours are listed, so longer bonds may be left out.", "In such a compound of Bi and Mo, HSE06's gap may be too wide as well as too narrow, and the levels' depths err with it.", "The remaining notes are on the crystal's structure and ground state.", "With spin–orbit coupling a gap in r²SCAN is usually too narrow, so it needn't be nearer the real one than the gap without."], "caution": "Some of these results are doubtful; see the notes after them.", "structure": {"cell": {"a": 7.709, "b": 11.463, "c": 11.951, "beta": 114.61}, "sites": [["Bi", "4e", 0.09, 0.1294, 0.4181], ["Bi", "4e", 0.2634, 0.6329, 0.7562], ["Mo", "4e", 0.0435, 0.6139, 0.4191], ["Mo", "4e", 0.2601, 0.1321, 0.8006], ["Mo", "4e", 0.4241, 0.6501, 0.1073], ["O", "4e", 0.0444, 0.2087, 0.8007], ["O", "4e", 0.0606, 0.0542, 0.2394], ["O", "4e", 0.1276, 0.2108, 0.0783], ["O", "4e", 0.1345, 0.5493, 0.5777], ["O", "4e", 0.1564, 0.0584, 0.6603], ["O", "4e", 0.2219, 0.6962, 0.1489], ["O", "4e", 0.2319, 0.7043, 0.4328], ["O", "4e", 0.2962, 0.5606, 0.9791], ["O", "4e", 0.3035, 0.0289, 0.9111], ["O", "4e", 0.3754, 0.2069, 0.4284], ["O", "4e", 0.4568, 0.0503, 0.2799], ["O", "4e", 0.4881, 0.185, 0.7973]], "relaxed_in": "r²SCAN", "starting_structure": "a calculated one from the Materials Project"}, "values": {"host_band_gap_eV": 3.68, "stable_charges": [1, -1], "transition_levels": [{"charges": "+1/-1", "above_valence_band_eV": 2.14, "below_conduction_band_eV": 1.54}]}, "ground_state": {"method": "r²SCAN", "program": "our DFT code", "energy_above_hull_meV_per_atom": 0, "magnetic_order": "none"}, "notes_on_the_results": {"notes": ["Charges from +1 to −1 were calculated, in a supercell of 136 atoms whose images lie 12.0 Å apart. There, at one mean-value k-point, away from Γ, VASP relaxed eight defect structures with PBEsol, and then, with r²SCAN, the best at each charge that the defect held. A relaxation stops, often at its first step in the second functional, once it is predicted to gain under 4 meV more in the first or 8 meV in the second, and that gain is counted. One that runs out of steps may have up to 50 meV left. The size correction (after Kumagai and Oba) uses a static permittivity of 18 to 37 by axis. Of two sites it is on the one that is lowest at a charge of −1, by 0.05 eV in PBEsol. Its other charges were started only there, and on another site its levels may differ.", "VASP then ran HSE06 on three of the defect's structures and on the perfect cell, with the atoms held. Those are the states that were stable in r²SCAN or might become so, and the hybrid hasn't tested any other charge. The valence-band top is the perfect cell's highest level, moved by r²SCAN's step from its k-point to the true top, and the gap of 3.7 eV is HSE06's by our DFT code. These values leave out spin–orbit coupling, which narrows the ground state's gap by 0.17 eV.", "As the Fermi level rises through the gap, the defect's charge goes from +1 to −1. (+1/−1) lies 2.14 eV above the valence-band top and 1.54 eV below the conduction-band bottom. It takes more than one electron at once (negative U), and there the charge 0 lies 0.25 eV higher.", "Counting from the valence-band top, the study from r²SCAN's energies, in the same gap, has (+1/−1) at 2.13 eV.", "At a charge of −1, it has 6 O at 2.23 to 2.73 Å, where Bi had 6 O at 2.23 to 2.61 Å. At a charge of +1, it has 7 O at 2.08 to 2.81 Å, where Bi had 6 O at 2.23 to 2.61 Å, and lies 0.4 Å off the site, and 2 O atoms have moved 0.7 to 0.9 Å towards the defect's site.", "Another form of this crystal is 1 meV per atom lower, so this one may be unstable to a distortion that this supercell can't hold.", "The remaining notes are on the crystal's structure and ground state.", "The ground state's band edges weren't searched for again with spin–orbit coupling, so its gap with that may be too wide.", "Without spin–orbit coupling, a wide gap in r²SCAN of an oxide of Bi is typically within about 10% of the measured edge of absorption."]}, "run_times": {"this_property": ["Our DFT code, r²SCAN single point (68 atoms, 12 k-points): 19 s on 16 vCPUs (AMD EPYC).", "Our DFT code, HSE06 single point with band energies (68 atoms, 6 k-points, bands at 3 k-points): 7.0 min on 32 vCPUs (AMD EPYC).", "Our DFT code, r²SCAN single point with band energies (68 atoms, 24 k-points, bands at 4 k-points): 31 s on 16 vCPUs (AMD EPYC).", "Our DFT code, r²SCAN DFPT Γ-point phonons, permittivity and Born charges with their ground state (68 atoms, 20 k-points, further k-points of its own for the field's response): 13 min on 16 vCPUs (AMD EPYC).", "pydefect, finite-size charge corrections, 9 runs: 2 to 3 s each on 4 vCPUs, summing to 24 s.", "Its runs, timed or not, include those on the perfect crystal, and the semilocal search for the defect's structures."]}}